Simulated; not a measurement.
{"formula": "ZnTiO3", "space_group": "Cmc2_1", "property": "band gap", "method": {"name": "HSE06, without phonons or spin–orbit coupling, but for the values that name the coupling", "program": "dft"}, "notes": ["Coordinates of k are in the reciprocal axes of the conventional cell."], "values": {"band_gap_eV": 4.07, "gap_type": "indirect", "valence_top_at": "zone-boundary point k = (0, 1, 0)", "conduction_bottom_at": "Γ", "least_direct_gap_eV": 4.14, "least_direct_gap_at": "zone-boundary point k = (0, 1, 0)", "band_gap_with_spin_orbit_eV": 4.06}, "measured": ["Measured on ZnTiO3 (R-3): band gap 3.06 eV.", "Measured on ZnTiO3 (R-3): band gap 3.1 eV."], "structure": {"cell": {"a": 3.02, "b": 13.706, "c": 5.093}, "sites": [["Zn", "4a", 0, 0.0455, 0], ["Ti", "4a", 0, 0.3268, 0.0194], ["O", "4a", 0, 0.0964, 0.3496], ["O", "4a", 0, 0.2448, 0.6625], ["O", "4a", 0, 0.4193, 0.2816]], "relaxed_in": "r²SCAN", "starting_structure": "a calculated one from the Alexandria database"}, "ground_state": {"method": "r²SCAN", "program": "dft", "energy_above_hull_meV_per_atom": 69, "band_gap_eV": 2.79, "magnetic_order": "none"}, "notes_on_the_results": {"notes": ["The gap with spin–orbit coupling is HSE06's, less the 0.01 eV that the coupling takes from the gap in r²SCAN on this structure.", "The remaining notes are on the crystal's structure and ground state.", "Another structure of this formula, one from the Materials Project in space group R-3, lies 61 meV per atom below the crystal."], "on_the_method": {"known_error": "In our tests on 35 oxides of early transition metals to which it gave over 4 eV, HSE06's gap was always wider than the measured one, mostly an edge of absorption, by 1.0 eV on average."}}, "run_times": {"this_property": ["HSE06 single point with band energies (10 atoms, 135 k-points, bands at 8 k-points): 22 s on 16 vCPUs (AMD EPYC).", "r²SCAN+SOC single point with band energies (10 atoms, 135 k-points, with a search for the band edges over many further k-points): 14 s on 16 vCPUs (AMD EPYC).", "Together these used 9.6 vCPU-minutes.", "Of these, the runs added for a study of the band edges with spin–orbit coupling (methods run: r²SCAN+SOC) used 3.7 vCPU-minutes.", "A calculation may also rest on runs that weren't added for it."]}}